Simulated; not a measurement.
{"series": "B in place of the X (X is the site's own atom), at the dangling bond that H123 leaves in a stack of SiO₂ on Si(110), and in stacks of the same bonding, by the channel's share of Ge", "what_changes": "the channel's share of Ge", "about": "These values are gathered from the members' own records, and the series may have further members that aren't given here. A pair of members is compared in the methods that have both. The methods disagree on it if two put it in opposite orders, each by more than any stated margin, and it's otherwise too close to tell if one is within that margin. Signs are counted likewise. A percentage is null where the mean size is within the margin. Agreement between methods doesn't show that they're right.", "quantities": [{"quantity": "the energy that passivation takes up, in eV, with atoms exchanged with their elements and the Fermi level at mid-gap in the material that each member names", "methods_and_checks": [{"for": ["0%: a dangling bond on Si, backed by two O and one Si, with Si"], "about": "Plane-wave PAW DFT, with waves that fade out about a cutoff of 510 eV and end at 561, the one k-point (¼, ¼, ¼) and 0.01 eV of Gaussian smearing. The meta-GGA r²SCAN and the screened hybrid HSE06 each relaxed all the atoms, at a fixed lattice. The learned potential PET-MAD proposed the forms. Each defect is in its lowest held charge, and a group such as OH is whole unless a note says otherwise. A layer's band edges are calculated apart, in the same functional on a k-mesh, and lined up by the potential at its inner atoms. They are the bulk material's, and lack a thin layer's confinement, though a monolayer's are those of the lone sheet. A crystal's have r²SCAN's shift from spin–orbit coupling, which nothing else has, and a glass's lie in the tails of its bands. Against 10 measured activation energies of H₂'s reaction with dangling bonds and of the H's loss, with zero-point terms, HSE06 was 0.35 eV off on average (16% of their size). That missed our marks, but beat predicting no change between like cases. The others' mean misses were: HISS 0.36 eV (17%), r²SCAN 0.39 eV (18%). At the Si and Ge of a channel, its barriers counted from H₂ in the gas were on average 0.33 eV too low (21%), and its energies to free an H atom 0.48 eV too high (18%). Some of the measured barriers count from H₂ dissolved in the oxide, which could move that first error by 0.1 eV (6%) either way. Those are all in Si, SiGe, SiC or SiO₂, and no other material's, passivant's or step's energy was checked. r²SCAN's anharmonic X–H stretches were on average 2.6% from 12 measured ones, some of them on free surfaces. That failed our check, as it did no better between like cases than predicting no change. Against 10 measured levels of dangling bonds at Si and SiC under SiO₂, HSE06 was 0.58 eV off on average (28% of the gap). That failed our check, as it did no better between like cases than predicting no change. On Si its +1/0 levels were on average 0.31 eV too low (28%), and its 0/−1 levels 0.13 eV too high (12%). On SiC those of a C adatom over a second-layer C, which may not be the measured centre, were 2.01 eV too high (62%). Against 46 measured levels of main-group defects in bulk crystals, placed in the middle of such stacks' channels, HSE06 gave a value for 43, and was 0.13 eV off on average (7% of the gap). That missed our marks, but beat predicting no change between like cases. Against 24 measured levels of transition metals placed likewise, HSE06 was 0.18 eV off on average (13% of the gap). That passed our check. Against 9 measured levels in insulators, which are less surely assigned, HSE06 gave a value for 7, and was 0.54 eV off on average (8% of the insulator's calculated gap), mostly too low. That missed our marks, but beat predicting no change between like cases. Against 36 measured valence offsets at insulators, HSE06 was 0.73 eV off on average (36% of their size), mostly too low. That missed our marks, but beat predicting no change between like cases. HSE06's isotropic hyperfine couplings were a median of 22% from 9 measured ones. That missed our marks, but beat predicting no change between like cases. For SiO₂ on Si(110), the HSE06 barrier for holes from Si into amorphous SiO₂, as a mean over its interfaces, is 0.91 eV (20%) under the median of 4 laboratories' measurements. For SiO₂ on Si(110), the HSE06 barrier for electrons from the valence edge of Si into amorphous SiO₂, as a mean over its interfaces, is 0.33 eV (8%) under the median of 2 laboratories' measurements."}, {"for": ["25%: a dangling bond on Si, backed by two O and one Si, with Si₀.₇₅Ge₀.₂₅"], "about": "Plane-wave PAW DFT, with waves that fade out about a cutoff of 510 eV and end at 561, the one k-point (¼, ¼, ¼) and 0.01 eV of Gaussian smearing. The meta-GGA r²SCAN and the screened hybrid HSE06 each relaxed all the atoms, at a fixed lattice. The learned potential PET-MAD proposed the forms. Each defect is in its lowest held charge, and a group such as OH is whole unless a note says otherwise. A layer's band edges are calculated apart, in the same functional on a k-mesh, and lined up by the potential at its inner atoms. They are the bulk material's, and lack a thin layer's confinement, though a monolayer's are those of the lone sheet. A crystal's have r²SCAN's shift from spin–orbit coupling, which nothing else has, and a glass's lie in the tails of its bands. Against 10 measured activation energies of H₂'s reaction with dangling bonds and of the H's loss, with zero-point terms, HSE06 was 0.35 eV off on average (16% of their size). That missed our marks, but beat predicting no change between like cases. The others' mean misses were: HISS 0.36 eV (17%), r²SCAN 0.39 eV (18%). At the Si and Ge of a channel, its barriers counted from H₂ in the gas were on average 0.33 eV too low (21%), and its energies to free an H atom 0.48 eV too high (18%). Some of the measured barriers count from H₂ dissolved in the oxide, which could move that first error by 0.1 eV (6%) either way. Those are all in Si, SiGe, SiC or SiO₂, and no other material's, passivant's or step's energy was checked. r²SCAN's anharmonic X–H stretches were on average 2.6% from 12 measured ones, some of them on free surfaces. That failed our check, as it did no better between like cases than predicting no change. Against 10 measured levels of dangling bonds at Si and SiC under SiO₂, HSE06 was 0.58 eV off on average (28% of the gap). That failed our check, as it did no better between like cases than predicting no change. On Si its +1/0 levels were on average 0.31 eV too low (28%), and its 0/−1 levels 0.13 eV too high (12%). On SiC those of a C adatom over a second-layer C, which may not be the measured centre, were 2.01 eV too high (62%). Against 46 measured levels of main-group defects in bulk crystals, placed in the middle of such stacks' channels, HSE06 gave a value for 43, and was 0.13 eV off on average (7% of the gap). That missed our marks, but beat predicting no change between like cases. Against 24 measured levels of transition metals placed likewise, HSE06 was 0.18 eV off on average (13% of the gap). That passed our check. Against 9 measured levels in insulators, which are less surely assigned, HSE06 gave a value for 7, and was 0.54 eV off on average (8% of the insulator's calculated gap), mostly too low. That missed our marks, but beat predicting no change between like cases. Against 36 measured valence offsets at insulators, HSE06 was 0.73 eV off on average (36% of their size), mostly too low. That missed our marks, but beat predicting no change between like cases. HSE06's isotropic hyperfine couplings were a median of 22% from 9 measured ones. That missed our marks, but beat predicting no change between like cases."}], "members": [{"member": "0%: a dangling bond on Si, backed by two O and one Si, with Si", "note": "At mid-gap HSE06 has the charge +1 when bare, and 0 with the passivant.", "HSE06": -1.01, "HISS": -0.95, "r²SCAN": -0.93}, {"member": "25%: a dangling bond on Si, backed by two O and one Si, with Si₀.₇₅Ge₀.₂₅", "HSE06": -1.06, "HISS": -1.01, "r²SCAN": -0.91}], "agreement": {"margin": 0.05, "all methods": {"on_each_member's_sign": {"agree": 2, "disagree": 0}, "on_each_pair's_order": {"agree": 0, "disagree": 0, "too_close_to_tell": 1}}, "HISS against HSE06": {"on_each_member's_sign": {"agree": 2, "disagree": 0}, "on_each_pair's_order": {"agree": 0, "disagree": 0, "too_close_to_tell": 1}, "mean_difference": 0.055, "mean_absolute_difference_as_percent_of_the_mean_size": 5.3, "mean_absolute_difference_in_changes_between_members_as_percent_of_their_mean_size": 20.0}, "r²SCAN against HSE06": {"on_each_member's_sign": {"agree": 2, "disagree": 0}, "on_each_pair's_order": {"agree": 0, "disagree": 0, "too_close_to_tell": 1}, "mean_difference": 0.115, "mean_absolute_difference_as_percent_of_the_mean_size": 11.1, "mean_absolute_difference_in_changes_between_members_as_percent_of_their_mean_size": 140.0}}}]}